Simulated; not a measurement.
{"formula": "BaB2Se4", "space_group": "Cccm", "property": "point defect", "of": {"defect": "interstitial Se"}, "method": {"name": "HSE06 supercell at one k-point, with the atoms held where r²SCAN+rVV10 left them after a search in PBEsol, and corrected for its size", "program": "VASP 6.6.1, with our DFT code for the band gap and the permittivities, and pydefect 0.10.1 for the correction"}, "notes": ["Charges from +2 to −2 were calculated, in a supercell of 56 atoms whose images lie 11.1 Å apart. There, at one mean-value k-point, away from Γ, VASP relaxed 18 defect structures with PBEsol, and then, with r²SCAN+rVV10, the best at each charge that the defect held. A relaxation stops, often at its first step in the second functional, once it is predicted to gain under 4 meV more in the first or 8 meV in the second, and that gain is counted. One that runs out of steps may have up to 50 meV left. The size correction (after Kumagai and Oba) uses a static permittivity of 7.5 to 9.9 by axis.", "The remaining notes are on the crystal's structure and ground state.", "The crystal lies 16 meV per atom above another structure of this formula, one built by analogy with a form of BaB₂S₄, in space group Cc.", "The gap in r²SCAN+rVV10 is typically 20 to 30% too narrow, by our tests."], "caution": "Some of these results are doubtful; see the notes after them.", "values": {"host_band_gap_eV": 2.54, "stable_charges": [2, 0, -1], "transition_levels": [{"charges": "+2/0", "above_valence_band_eV": 0.45, "below_conduction_band_eV": 2.09}, {"charges": "0/-1", "above_valence_band_eV": 2.45, "below_conduction_band_eV": 0.08}]}, "structure": {"cell": {"a": 5.542, "b": 11.079, "c": 11.089}, "sites": [["Ba", "4a", 0, 0, 0.25], ["B", "8l", 0.0002, 0.2517, 0], ["Se", "8k", 0.25, 0.25, 0.1393], ["Se", "8l", 0.2495, 0.8894, 0]], "relaxed_in": "r²SCAN+rVV10", "starting_structure": "a calculated one, made by putting other elements into a structure from the Materials Project or the Crystallography Open Database and relaxing it with the learned potential PET-OMat"}, "ground_state": {"method": "r²SCAN+rVV10", "program": "our DFT code", "energy_above_hull_meV_per_atom": 16, "magnetic_order": "none"}, "notes_on_the_results": {"notes": ["VASP then ran HSE06 on five of the defect's structures and on the perfect cell, with the atoms held. Those are the states that were stable in r²SCAN or might become so, and the hybrid hasn't tested any other charge. The valence-band top is the perfect cell's highest level, moved by r²SCAN's step from its k-point to the true top, and the gap of 2.5 eV is HSE06's by our DFT code.", "As the Fermi level rises through the gap, the defect's charge goes from +2 to 0, then −1. (+2/0) lies 0.45 eV above the valence-band top and 2.09 eV below the conduction-band bottom. It takes more than one electron at once (negative U), and there the charge +1 lies 0.25 eV higher. (0/−1) lies 2.45 eV above the valence-band top and 0.08 eV below the conduction-band bottom.", "Counting from the valence-band top, the study from r²SCAN+rVV10's energies, in the same gap, has (+2/0) at 0.60 eV; (0/−1) at 2.28 eV.", "At a charge of −1, with one unpaired electron and 79% of the atoms' spin on two Se, it has 1 B at 2.01 Å, and one Se atom has moved 1.4 Å away from it. At a charge of 0, it has 1 B at 2.02 Å and 1 Se at 2.34 Å, and one Se atom has moved 1.2 Å away from it. At a charge of +2, it has 4 Se at 2.76 to 2.80 Å, and one Ba atom has moved 2.2 Å away from it.", "Each charge's spin was chosen at a k-point that splits degenerate levels, and in PBEsol unless another came close there, so a higher one may be the true one. Only its likeliest places were calculated, so a lower one may have been missed. At a charge of +2 it has pushed one Ba so far that it may have taken that atom's site, and left that atom as the interstitial. The two may then cost less apart. Only the nearest neighbours are listed, so longer bonds may be left out.", "The level (0/−1) lies so near the conduction-band bottom that the charge −1 may not be stable. HSE06 often makes so wide a gap too narrow, by a few tenths of an eV or, in the widest, by over 2 eV, so levels may lie further from one edge or both than is given, and one just inside the true gap may be missed."], "on_the_method": {"known_error": "This sort of defect wasn't checked systematically, but donors' levels deeper than 0.1 eV were 0.3 eV from measured ones on average, and anion vacancies' 0.5 eV."}}, "run_times": {"this_property": ["Our DFT code, r²SCAN single point, 2 runs (14 atoms): 9 s (24 k-points) and 20 s (144 k-points) on 4 vCPUs (AMD EPYC).", "Our DFT code, r²SCAN single point with band energies (14 atoms, 24 k-points, bands at 56 k-points): 12 s on 16 vCPUs (AMD EPYC).", "Our DFT code, r²SCAN single point with band energies, 2 runs (14 atoms): 12 s (81 k-points, bands at 4 k-points) and 13 s (24 k-points, bands at 8 k-points) on 4 vCPUs.", "Our DFT code, HSE06 single point with band energies (14 atoms, 24 k-points, bands at 1 k-point): 96 s on 16 vCPUs (Intel Xeon).", "Our DFT code, r²SCAN DFPT Γ-point phonons, permittivity and Born charges with their ground state (14 atoms, 48 k-points, further k-points of its own for the field's response): 2.6 min on 16 vCPUs (Intel Xeon).", "pydefect, finite-size charge corrections, 19 runs: 2 s each on 4 vCPUs (AMD EPYC), summing to 38 s.", "Its runs, timed or not, include those on the perfect crystal, and the semilocal search for the defect's structures."]}}